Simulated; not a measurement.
{"formula": "Cs2BeSe2", "space_group": "Cmmm", "property": "band gap", "method": {"name": "HSE06, without phonons or spin–orbit coupling, but for the values that name the coupling", "program": "dft", "known_error": "In our tests on 150 semiconductors to which it gave 1 to 4 eV, HSE06 missed the measured gap by 0.3 eV on average, and was up to about 1 eV too narrow in ionic ones."}, "structure": {"cell": {"a": 8.066, "b": 9.49, "c": 4.622}, "sites": [["Cs", "4i", 0, 0.2164, 0], ["Be", "2c", 0.5, 0, 0.5], ["Se", "4h", 0.2552, 0, 0.5]], "relaxed_in": "r²SCAN+rVV10", "starting_structure": "a calculated one, made by putting other elements into a structure from the Materials Project or the Crystallography Open Database and relaxing it with the learned potential PET-OMat"}, "values": {"band_gap_eV": 3.67, "gap_type": "direct", "valence_top_at": "Γ", "conduction_bottom_at": "Γ", "least_direct_gap_eV": 3.67, "band_gap_with_spin_orbit_eV": 3.65}, "ground_state": {"method": "r²SCAN+rVV10", "program": "dft", "energy_above_hull_meV_per_atom": 84, "band_gap_eV": 3.21, "magnetic_order": "none"}, "notes_on_the_results": {"notes": ["The gap with spin–orbit coupling is HSE06's, less the 0.02 eV that the coupling takes from the gap in r²SCAN on this structure.", "The remaining notes are on the crystal's structure and ground state.", "The crystal's relaxation began in space group Pbam with 10 atoms in the primitive cell, and ended within 0.03 Å of the higher symmetry of space group Cmmm.", "The crystal lies 84 meV per atom above another structure of this formula, one built by analogy with a form of Cs₂BeO₂, in space group P2_1/c."]}, "run_times": {"this_property": ["HSE06 single point with band energies (5 atoms, 36 k-points, bands at 5 k-points): 6 s on 16 vCPUs (Intel Xeon 6975P-C).", "r²SCAN single point, 2 runs (5 atoms): 6 s (54 k-points) and 15 s (200 k-points) on 4 vCPUs (Intel Xeon).", "r²SCAN single point with band energies, 3 runs (5 atoms, 54 k-points): from 5 s (bands at 8 k-points) to 11 s (bands at 85 k-points) on 4 vCPUs (Intel Xeon), summing to 22 s.", "r²SCAN+SOC single point with band energies (5 atoms, 54 k-points, with a search for the band edges over many further k-points): 4 s on 16 vCPUs (AMD EPYC).", "Together these used 5.5 vCPU-minutes.", "Of these, the runs added for a study of the band edges with spin–orbit coupling (methods run: r²SCAN, r²SCAN+SOC) used 3.9 vCPU-minutes.", "A calculation may also rest on runs that weren't added for it."]}}